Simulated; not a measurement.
{"formula": "Ag2Al2Se3S", "space_group": "C2", "property": "electronic permittivity and Born charges", "method": {"name": "HSE06 perturbation theory, with the ions held, on the structure from r²SCAN", "program": "dft", "known_error": "In our tests of HSE06 on 19 crystals without moments, the electronic permittivity was typically 2% from the measured one, and at worst 35% too low."}, "notes": ["Those differ slightly, which adds to the error of any difference between the runs, and can by itself fail a check.", "The indices and the reflectance, at normal incidence, hold well below the gap and above the vibrations, and the polarisability is by Clausius and Mossotti's relation. A single permittivity is a mean over directions, and the single index and the reflectance follow from the mean electronic permittivity. The principal indices are listed lowest first, and the birefringence is their spread.", "Tensors have x along a and y in the plane of a and b, and a Born tensor is that of the atom at its site's listed position, with a row for each direction of the field. An element's sites are numbered in the structure's order.", "The structure's stability wasn't tested in HSE06.", "The remaining notes are on the crystal's structure and ground state.", "r²SCAN puts Cu's and Ag's filled d levels too high, so such a compound's gap is typically 0.6 to 1.1 eV too narrow, and can close."], "structure": {"cell": {"a": 12.223, "b": 5.982, "c": 5.883, "beta": 118.28}, "sites": [["Ag", "4c", 0.1158, 0, 0.8415], ["Al", "4c", 0.1233, 0.489, 0.3775], ["Se", "2a", 0, 0.7069, 0], ["Se", "4c", 0.2539, 0.7348, 0.7204], ["S", "2b", 0, 0.296, 0.5]], "relaxed_in": "r²SCAN", "starting_structure": "a calculated one from the Open Quantum Materials Database"}, "values": {"electronic_permittivity": 5.63, "refractive_index": 2.37, "principal_refractive_indices": [2.329, 2.388, 2.4], "birefringence": 0.072, "reflectance_below_the_gap": 0.166, "electronic_polarisability_Å3_per_formula_unit": 27.4, "electronic_permittivity_tensor": [[5.44, 0, -0.07], [0, 5.76, 0], [-0.07, 0, 5.69]], "born_charges_e": [{"site": "Ag", "mean": 1.13, "tensor": [[1.01, 0.02, -0.12], [-0.01, 1.21, 0.05], [-0.12, -0.03, 1.16]]}, {"site": "Al", "mean": 2.59, "tensor": [[2.61, 0, 0.03], [-0.05, 2.57, 0.13], [0.06, -0.14, 2.58]]}, {"site": "Se1", "mean": -1.8, "tensor": [[-1.24, 0, -0.12], [0, -1.7, 0], [-0.28, 0, -2.45]]}, {"site": "Se2", "mean": -1.79, "tensor": [[-1.69, -0.46, -0.09], [-0.55, -1.98, -0.26], [-0.06, -0.27, -1.72]]}, {"site": "S", "mean": -2.04, "tensor": [[-2.64, 0, 0.46], [0, -1.89, 0], [0.51, 0, -1.6]]}]}, "ground_state": {"method": "r²SCAN", "program": "dft", "energy_above_hull_meV_per_atom": 3, "magnetic_order": "none"}, "run_times": {"this_property": ["HSE06 single point (8 atoms, 24 k-points): 14 s on 16 vCPUs (AMD EPYC).", "HSE06 DFPT permittivity and Born charges with their ground state (8 atoms, 24 k-points): 7.6 min on 16 vCPUs (AMD EPYC).", "HSE06 DFPT permittivity and Born charges with their ground state (8 atoms, 5×5×5 k-mesh, 6×6×6 k-mesh for the field's response in a reduced basis, 2×2×2 k-mesh for the exact exchange in that response): 15 min on 32 vCPUs (AMD EPYC).", "r²SCAN DFPT permittivity and Born charges with their ground state (8 atoms, 24 k-points): 57 s on 4 vCPUs (AMD EPYC).", "r²SCAN DFPT permittivity and Born charges with their ground state (8 atoms, 75 k-points, 75-point k-mesh for the density and further k-points of its own for the field's response): 77 s on 4 vCPUs (Intel Xeon 6975P-C).", "Together these used 10 vCPU-hours."]}}